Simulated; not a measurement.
{"formula": "Rb2Pu3VO12", "space_group": "C2/m", "property": "electric field gradients and quadrupole couplings", "method": {"name": "r²SCAN+U (U = 1 eV on Pu and 1 eV on V)", "program": "dft", "known_error": "In our tests on 74 crystals, none a known magnet or with a U, 83 quadrupole couplings lay typically 10% from the measured ones, but small ones can be far off, and in four salts with nearly degenerate d orbitals Fe's Mössbauer splittings were mostly 1.6 to 3 times too large."}, "notes": ["The gradients are for atoms at rest. Vzz is the tensor's principal value of largest size. A coupling is the size of eQVzz/h, for the isotope's tabulated quadrupole moment Q (Stone, IAEA, INDC(NDS)-0833, 2021). A site's number counts its element's sites in the structure's order.", "Spin–orbit coupling is left out, which can move the gradients at and beside Pu. In our tests it moved some heavy elements' by next to nothing, and Bi's in Bi₂Se₃ by over half.", "The gradients are those of the magnetic state, whose order, uneven filling of the orbitals or slight distortion can give a site a gradient or an asymmetry that the structure's symmetry forbids. Where it makes a site's atoms differ, the largest is given. An NQR line leaves out the hyperfine field of that order, which would split it.", "The remaining notes are on the crystal's structure and ground state.", "With spin–orbit coupling a gap in r²SCAN+U is usually too narrow, so it needn't be nearer the real one than the gap without.", "r²SCAN+U can choose the wrong magnetic order, or give one to a crystal that really has none.", "With a U, an order of the d orbitals can distort a crystal far more than it really does."], "caution": "Some of these results are doubtful; see the notes after them.", "values": {"sites": {"Rb": {"Vzz_1e21_V_per_m2": -0.7, "asymmetry": 0.62, "isotope": "87Rb", "quadrupole_coupling_size_MHz": 2.26, "highest_NQR_line_MHz": 1.2}, "Pu1": {"Vzz_1e21_V_per_m2": null}, "Pu2": {"Vzz_1e21_V_per_m2": null}, "V": {"Vzz_1e21_V_per_m2": 14.8, "asymmetry": 0.07, "Vzz_axis": "at 89° to its shortest bond (to O)", "isotope": "51V", "quadrupole_coupling_size_MHz": 18.6, "highest_NQR_line_MHz": 3.98}, "O1": {"Vzz_1e21_V_per_m2": 5.51, "asymmetry": 0.26, "isotope": "17O", "quadrupole_coupling_size_MHz": 3.41, "highest_NQR_line_MHz": 1.01}, "O2": {"Vzz_1e21_V_per_m2": -3.97, "asymmetry": 0.97, "isotope": "17O", "quadrupole_coupling_size_MHz": 2.46, "highest_NQR_line_MHz": 0.654}, "O3": {"Vzz_1e21_V_per_m2": -3.04, "asymmetry": 0.72, "isotope": "17O", "quadrupole_coupling_size_MHz": 1.88, "highest_NQR_line_MHz": 0.52}, "O4": {"Vzz_1e21_V_per_m2": 4.8, "asymmetry": 0.19, "isotope": "17O", "quadrupole_coupling_size_MHz": 2.97, "highest_NQR_line_MHz": 0.885}}}, "structure": {"cell": {"a": 12.866, "b": 7.778, "c": 7.359, "beta": 122.01}, "sites": [["Rb", "4i", 0.3799, 0, 0.1744], ["Pu", "2a", 0, 0, 0], ["Pu", "4f", 0.25, 0.25, 0.5], ["V", "2c", 0, 0, 0.5], ["O", "4i", 0.061, 0, 0.819], ["O", "4i", 0.3252, 0, 0.546], ["O", "8j", 0.1099, 0.1666, 0.552], ["O", "8j", 0.1468, 0.2045, 0.1977]], "relaxed_in": "r²SCAN+U (U = 1 eV on Pu and 1 eV on V)", "starting_structure": "a calculated one from the Alexandria database"}, "ground_state": {"method": "r²SCAN+U", "program": "dft", "energy_above_hull_meV_per_atom": 167, "magnetic_order": "ferromagnetic"}, "notes_on_the_results": {"notes": ["In 10²¹ V/m², Vzz comes out as +58.2 (asymmetry 0.47) at Pu1 and +50.4 (asymmetry 0.35) at Pu2. That isn't given as a value, since the f shell may be partly filled, and this calculation can't be relied on for which of its orbitals are filled.", "By Löwdin's projections, V's d orbitals hold 3.14 electrons, and dxy + dx²−y² − (dxz + dyz)/2 − dz² is +0.12, with z along the axis of Vzz. These counts move charge from anions to cations, so they compare only between sites with like neighbours, and to about 0.03 electron. A positive imbalance makes Vzz more positive, but uneven p orbitals, which aren't counted, often outweigh it.", "Where the asymmetry is near 1, Vzz's sign and axis say little.", "The remaining notes are on the crystal's structure and ground state.", "The crystal's relaxation began in space group R-3m with 18 atoms in the primitive cell, and didn't keep that symmetry.", "The ground state's moments on plutonium are the spins alone, without the orbital moments that spin–orbit coupling brings. The real moments on plutonium, and their order, may be quite different, or they may vanish.", "The electrons with a U may settle in several states, and this is the lowest that a search found in this cell."]}, "run_times": {"this_property": ["r²SCAN+U single point with electric field gradients (18 atoms, 144 k-points, spin-polarised): 54 s on 16 vCPUs (Intel Xeon).", "r²SCAN+U single point (18 atoms, 144 k-points, spin-polarised): 61 s on 16 vCPUs (Intel Xeon).", "Together these used 31 vCPU-minutes."]}}